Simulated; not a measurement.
{"formula": "WNi9Ga2", "space_group": "P4/mmm", "property": "electric field gradients and quadrupole couplings", "method": {"name": "r²SCAN", "program": "our DFT code", "known_error": "In our tests on 74 crystals, 83 quadrupole couplings of various elements lay typically 10% from the measured ones, and within 25% four times in five, though small ones can be far off."}, "notes": ["The gradients are for atoms at rest. Vzz is the tensor's principal value of largest size. A coupling is the size of eQVzz/h, for the isotope's tabulated quadrupole moment Q (Stone, IAEA, INDC(NDS)-0833, 2021). A site's number counts its element's sites in the structure's order.", "Spin–orbit coupling is left out, which can move the gradients at and beside W. In our tests it moved some heavy elements' by next to nothing, and Bi's in Bi₂Se₃ by over half.", "The gradient at Ni1, Ni2, Ni3 and Ni4 is less sure than the known error says. In our repeats of gradients over 0.3 × 10²¹ V/m² that passed our other checks, our DFT code's and VASP's sizes differed by over a quarter at 17 of 48 sites of Ni and 12 of 44 of Ir, against 4% of all others.", "We haven't compared a gradient at W with measurement, so the known error doesn't cover it."], "caution": "Some of these results are doubtful; see the notes after them.", "structure": {"cell": {"a": 3.567, "c": 10.59}, "sites": [["W", "1a", 0, 0, 0], ["Ni", "1c", 0.5, 0.5, 0], ["Ni", "2e", 0, 0.5, 0.5], ["Ni", "2h", 0.5, 0.5, 0.3336], ["Ni", "4i", 0, 0.5, 0.166], ["Ga", "2g", 0, 0, 0.3391]], "relaxed_in": "r²SCAN", "starting_structure": "a calculated one, made by putting other elements into a structure from the Materials Project or the Crystallography Open Database and relaxing it with the learned potential PET-OMat"}, "values": {"sites": {"W": {"Vzz_1e21_V_per_m2": 5.44, "asymmetry": 0.0}, "Ni1": {"Vzz_1e21_V_per_m2": -3.36, "asymmetry": 0.0, "isotope": "61Ni", "quadrupole_coupling_size_MHz": 13.2, "highest_NQR_line_MHz": 6.58}, "Ni2": {"Vzz_1e21_V_per_m2": -3.26, "asymmetry": 0.04, "isotope": "61Ni", "quadrupole_coupling_size_MHz": 12.8, "highest_NQR_line_MHz": 6.39}, "Ni3": {"Vzz_1e21_V_per_m2": -3.49, "asymmetry": 0.0, "isotope": "61Ni", "quadrupole_coupling_size_MHz": 13.7, "highest_NQR_line_MHz": 6.83}, "Ni4": {"Vzz_1e21_V_per_m2": -3.9, "asymmetry": 0.24, "isotope": "61Ni", "quadrupole_coupling_size_MHz": 15.3, "highest_NQR_line_MHz": 7.72}, "Ga": {"Vzz_1e21_V_per_m2": 0.69, "asymmetry": 0.0, "Vzz_axis": "along c", "isotope": "69Ga", "quadrupole_coupling_size_MHz": 2.87, "highest_NQR_line_MHz": 1.44}}}, "ground_state": {"method": "r²SCAN", "program": "our DFT code", "energy_above_hull_meV_per_atom": 0, "magnetic_order": "none"}, "notes_on_the_results": {"notes": ["By Löwdin's projections, Ga's p orbital along the axis of Vzz holds 0.89 electrons, and the two across it 0.88 each on average. These counts move charge from anions to cations, so they compare only between sites with like neighbours, and to about 0.03 electron. In our tests an imbalance of under 0.2 electron followed the gradient poorly.", "At W, Ni1, Ni2, Ni3 and Ni4, a coarser mesh of k-points may change the gradient by up to a quarter, or by 0.04 × 10²¹ V/m² where it is small."]}, "run_times": {"this_property": ["Our DFT code, r²SCAN single point with electric field gradients (12 atoms, 1,296 k-points): 18 s on 16 vCPUs (AMD EPYC).", "Our DFT code, r²SCAN single point with electric field gradients (12 atoms, 726 k-points): 41 s on 4 vCPUs (AMD EPYC).", "Our DFT code, r²SCAN single point (12 atoms, 726 k-points): 51 s on 4 vCPUs (AMD EPYC).", "Together these used 11 vCPU-minutes."]}}